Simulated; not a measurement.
{"formula": "AgCu3F6", "space_group": "C2/m", "property": "relaxed structure and formation energy", "method": {"name": "r²SCAN", "program": "dft", "known_error": "On oxides and halides in our tests, it missed measured formation enthalpies by 0.07 eV per atom and volumes by 1% on average. Its competing phases and elements may have used any of our builds. Put on one zero, their energies agreed within 0.13 meV per atom in nine of ten, but about one magnetic run in fifty ended in another state."}, "notes": ["A learned potential took the relaxation's first steps, and DFT finished it. No distortion of lower symmetry was looked for, except any that an order of spins or orbitals brings, so the crystal may be unstable against one.", "The hull is built from a list of measured and predicted phases of these elements, in the same method. Most of those were relaxed by a learned potential and then loosely by DFT, which in a few left the potential's cell as it was.", "In our tests the cohesive energies of 22 transition metals missed by 0.4 eV per atom on average, and a compound carries its elements' errors in proportion.", "The states at the Fermi level are averaged over about 0.1 eV.", "A label such as Cu1 counts that element's sites, in the structure's order.", "The formation energy is relative to fcc Ag, fcc Cu and F₂ molecules.", "Our list of phases has no other structure of this formula, so none was compared.", "Without a U, r²SCAN can turn an insulating oxide or halide with moments into a metal.", "r²SCAN can give a metal moments that are too large, or that the real one lacks, and can choose the wrong order."], "caution": "Some of these results are doubtful; see the notes after them.", "values": {"formation_energy_eV_per_atom": -1.576, "energy_above_hull_meV_per_atom": 73, "cohesive_energy_eV_per_atom": 3.56, "band_gap_eV": 0.0, "states_at_fermi_level_per_eV_per_atom": 0.5, "unenhanced_sommerfeld_coefficient_mJ_per_K2_per_mol_of_atoms": 1.18, "density_g_per_cm3": 5.49, "volume_Å3_per_atom": 12.48, "magnetic_order": "ferromagnetic", "kind_of_order_is_decided_in_this_method": false, "net_moment_μB_per_formula_unit": 2.0, "dimensions_of_bonding": 3, "is_polar": false, "nearest_neighbours_Å": {"Cu–F": 1.94, "Ag–F": 2.44}, "neighbours": {"Ag": "8 F (2 at 2.44, 4 at 2.61 and 2 at 2.65 Å) and 2 Ag at 3.20 Å", "Cu1": "4 F at 1.94 Å [CuF₄ square]", "Cu2": "6 F (2 at 1.95, 2 at 1.97 and 2 at 2.37 Å) [CuF₆ octahedron, uneven bonds, angles 86 to 94°]", "F1": "2 Cu at 1.95 Å (137° apart) and 2 Ag at 2.44 and 2.65 Å", "F2": "3 Cu (1 at 1.94, 1 at 1.97 and 1 at 2.37 Å, the nearest two 139° apart) and 1 Ag at 2.61 Å"}, "shortest_distances_of_other_pairs_Å": {"Cu–Cu": 3.2, "Ag–Cu": 3.57}, "lowest_mixture_of_other_formulas": [{"formula": "CuF2", "space_group": "P2_1/c", "share_of_atoms": 0.9, "formation_energy_eV_per_atom": -1.833, "structure_is_from": "the Materials Project"}, {"formula": "Ag", "share_of_atoms": 0.1}], "energy_above_that_mixture_meV_per_atom": 73}, "structure": {"cell": {"a": 10.783, "b": 7.244, "c": 3.197, "beta": 92.26}, "sites": [["Ag", "2a", 0, 0, 0], ["Cu", "2b", 0, 0.5, 0], ["Cu", "4f", 0.25, 0.25, 0.5], ["F", "4i", 0.1835, 0, 0.474], ["F", "8j", 0.1204, 0.3075, 0.8974]], "relaxed_in": "r²SCAN", "before_relaxation": {"source": "a calculated one from the Alexandria database", "space_group": "Cmmm", "cell": {"a": 7.345, "b": 10.932, "c": 3.245}, "sites": [["Ag", "2a", 0, 0, 0], ["Cu", "2b", 0.5, 0, 0], ["Cu", "4f", 0.25, 0.25, 0.5], ["F", "4j", 0, 0.1812, 0.5], ["F", "8p", 0.1895, 0.3747, 0]]}}, "notes_on_the_results": {"notes": ["The crystal's relaxation began in space group Cmmm with 10 atoms in the primitive cell, and didn't keep that symmetry.", "Through its 8 F, Ag shares edges with 2 Ag and 10 Cu. Through its 4 F, Cu1 shares edges with 2 Ag, and corners with 8 Cu (Cu–F–Cu 111 to 139°). Through its 6 F, Cu2 shares edges with 4 Ag and 2 Cu, and corners with 6 Cu (Cu–F–Cu 111 to 139°).", "The magnetic order is undecided, since the lowest states are too close to rank with confidence.", "Its Fermi level lies about 0.3 eV above a gap of about 0.6 eV, with 1 electron between them for every 10 atoms."]}, "run_times": {"relaxation_and_ground_state": ["The learned potential PET-MAD, first guess at the structure, which DFT may not use (10 atoms): 11 s on 4 vCPUs (AMD EPYC).", "r²SCAN single point, 9 runs (10 atoms): from 9 s (210 k-points, light settings) to 21 s (210 k-points, spin-polarised, light settings) on 4 vCPUs (AMD EPYC), summing to 2.2 min.", "r²SCAN single point, 12 runs (spin-polarised): from 10 s (20 atoms, 128 k-points, light settings) to 33 s (40 atoms, 64 k-points, light settings) on 16 vCPUs (AMD EPYC), summing to 3.8 min.", "r²SCAN relaxation, 8 runs (spin-polarised): from 15 s (10 atoms, 300 k-points, 8 steps) to 4.5 min (40 atoms, 192 k-points, 12 steps) on 16 vCPUs (AMD EPYC), summing to 15 min.", "r²SCAN single point with band energies, 3 runs (10 atoms, 720 k-points, spin-polarised): from 16 s (bands at 15 k-points) to 28 s (bands at 491 k-points) on 16 vCPUs (AMD EPYC), summing to 61 s.", "Together these used 5.6 vCPU-hours."]}}